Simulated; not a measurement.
{"formula": "Ta5Mo4Cr", "space_group": "P4/mmm", "property": "magnetic moments under pressure", "method": {"name": "r²SCAN, from cells of slightly less and more volume with the shape and atoms relaxed, at 0 K", "program": "dft", "known_error": "In our tests of r²SCAN on three strongly magnetic metals, the net moment's fall with pressure was within 12% of the measured one in two of them, but three times too small in YFe₂, and in 29 crystals whose d ln m/d ln V was 1 or more, another meta-GGA found no magnetic order in half, and typically differed by a factor of two in the rest."}, "notes": ["The values leave out spin–orbit coupling.", "The remaining notes are on the crystal's structure and ground state.", "r²SCAN puts the magnetic metals Cr, Fe and Co too low in energy beside many of their compounds, so one that has been made can seem unstable, most of all where that element is among its competing phases.", "r²SCAN can give a metal moments that are too large, or that the real one lacks, and can choose the wrong order."], "structure": {"cell": {"a": 3.196, "c": 15.971}, "sites": [["Ta", "1a", 0, 0, 0], ["Ta", "2g", 0, 0, 0.2025], ["Ta", "2g", 0, 0, 0.4041], ["Mo", "2h", 0.5, 0.5, 0.1012], ["Mo", "2h", 0.5, 0.5, 0.3039], ["Cr", "1d", 0.5, 0.5, 0.5]], "relaxed_in": "r²SCAN", "starting_structure": "a calculated one from the Alexandria database"}, "values": {"log_moment_slope_with_log_volume": 9.6, "hydrostatic_bulk_modulus_GPa": 218}, "ground_state": {"method": "r²SCAN", "program": "dft", "energy_above_hull_meV_per_atom": 41, "magnetic_order": "ferromagnetic"}, "notes_on_the_results": {"notes": ["With 2% less and more volume (steps of 0.02 in ln V), and the shape and atoms relaxed, in the same magnetic order, the pressure changes by +4.55 and −4.18 GPa, which is a bulk modulus of 218 GPa. Each 1% of volume changes a by 0.33% and c by 0.33%.", "The integral of the spin density's size, which is 0.18 μB per atom, changes by −19.31% when squeezed and by +19.11% when stretched, so d ln m/d ln V is 9.60. The net moment changes by −0.171 and +0.156 μB per formula unit."]}, "run_times": {"this_property": ["r²SCAN relaxation in a fixed cell, 5 runs (10 atoms, 512 k-points, spin-polarised): from 17 s (2 steps) to 33 s (4 steps) on 16 vCPUs (AMD EPYC), summing to 2.1 min."]}}